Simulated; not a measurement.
{"material": "monolayer α-In₂Se₃ (tetrahedral In down) on Ru(10-10)", "family": "contacts to monolayer semiconductors", "design": {"channel": "tetra-down-In2Se3", "contact": "Ru", "face": "(10-10)"}, "system": "monolayer α-In₂Se₃ (tetrahedral In down) on Ru(10-10)", "channel": "α-In₂Se₃ (tetrahedral In down)", "contact": "Ru", "contact_structure": "hcp", "contact_face": "(10-10)", "method": "One unstrained sheet on a slab of the contact, relaxed in r²SCAN+rVV10 by our DFT code, with 0.1 eV of Gaussian smearing, from a structure that the learned potential PET-MAD had chosen and relaxed. The free sheet's HSE06 band edges, with spin–orbit shifts from r²SCAN in VASP, are placed by the electrostatic potential at the sheet's innermost atoms. The values are the cells' weighted mean.", "check_against_measurements": {"summary": "Against published spectra of 18 monolayers on clean conductors (such as those of Bruix et al.), hole barriers were 0.20 eV off (root mean square, and 0.64 at worst), and the change from one channel to another 0.13 eV off, while three monolayer transistors' electron barriers (Xing et al. and Liu et al.) were 0.16 to 0.63 eV under the calculated ones. The change from one contact to another is much less sure: in those spectra it was 0.23 eV off, no better than predicting no change (0.20), and in devices, mostly of thicker flakes that were calculated as one sheet, it was 0.34 eV off against 0.42, a gain that rests on one laboratory's series, with only 5 of 14 large calculated changes measured at half their size or more. One more measured contact gave no result, as its relaxation didn't settle. A later comparison, with one spectrum each of MoSSe, WSSe, PtTe₂, phosphorene, arsenene and PbI₂ (such as that of Sakano et al.), was worse: their hole barriers were 0.38 eV off (0.73 for phosphorene), and a change of channel 0.41 eV, against 0.73 for predicting none. Beyond those, only the dichalcogenides of Mo and W, PtSe₂, InSe and GaSe were compared. The other properties, the metallic compounds and most of the other contacts weren't.", "properties": {"electron barrier": {"bar": "missed, with an error of 0.23 eV in a change of contact in spectra, against 0.20 for predicting no change, though it met the bar in devices and, over all the spectra, for a change of channel", "least_change_taken_as_resolved": "0.45 eV"}, "hole barrier": {"bar": "missed, with an error of 0.23 eV in a change of contact in spectra, against 0.20 for predicting no change, though it met the bar in devices and, over all the spectra, for a change of channel", "least_change_taken_as_resolved": "0.45 eV"}}, "failed": {"a barrier's change between two contacts, against spectra": "an error in a change of 0.23 eV, against a bar of 0.40 and 0.20 for predicting no change, though it beat that against devices"}}, "limits": "This is an ideal, clean and static contact to an undoped sheet, unlike a metal that is evaporated straight onto one. The free sheet's edges are moved rigidly, which leaves out the contact's screening of the gap and the mixing of their states. Barriers read from transistors can be far lower. Only pure Fe, Co and Ni have spin, and no charge density wave is looked for, though a contact's free top layer can relax into one. The sheet can shift one thin slab's work function by up to about 0.3 eV.", "notes": ["its edges are moved with the potential at its middle, so once carriers enter a band that lies on one side, the barriers can be off by about 0.3 eV"], "caution": "Some of these results are doubtful; see the notes after them.", "definitions": "The electron barrier is the sheet's conduction edge less the Fermi level, and the hole barrier the Fermi level less its valence edge. The spacing is between the two facing planes of atoms. The work of separation parts the two without letting either relax.", "free_sheet": {"structure": "α", "lattice_A": [4.028, 4.028], "ionisation_energy_eV": 5.498, "electron_affinity_eV": 3.96}, "values": {"electron_barrier_eV": 0.334, "hole_barrier_eV": 1.204, "work_function_of_slab_underside_eV": 4.845, "vacuum_level_change_on_adding_sheet_eV": 0.461, "rigid_work_of_separation_J_per_m2": 4.184, "spacing_between_outer_planes_A": 1.802}, "cells": [{"contact_thickness": "8 planes", "contact_strains": [0.0268, -0.0236], "area_A2": 126.45, "weight": 0.5, "values": {"electron_barrier_eV": 0.306, "hole_barrier_eV": 1.231, "work_function_of_slab_underside_eV": 4.842, "vacuum_level_change_on_adding_sheet_eV": 0.437, "rigid_work_of_separation_J_per_m2": 4.233, "spacing_between_outer_planes_A": 1.845}, "largest_force_eV_per_A": 0.111, "structure_from_learned_potential": {"cell_A": [[0.0, 6.976, 0.0], [-18.125, -3.488, 0.0], [0.0, 0.0, 30.98]], "symbols": ["Se", "In", "Se", "In", "Se", "Se", "In", "Se", "In", "Se", "Se", "In", "Se", "In", "Se", "Se", "In", "Se", "In", "Se", "Se", "In", "Se", "In", "Se", "Se", "In", "Se", "In", "Se", "Se", "In", "Se", "In", "Se", "Se", "In", "Se", "In", "Se", "Se", "In", "Se", "In", "Se", "Ru", "Ru", "Ru", "Ru", "Ru", "Ru", "Ru", "Ru", "Ru", "Ru", "Ru", "Ru", "Ru", "Ru", "Ru", "Ru", "Ru", "Ru", "Ru", "Ru", "Ru", "Ru", "Ru", "Ru", "Ru", "Ru", "Ru", "Ru", "Ru", "Ru", "Ru", "Ru", "Ru", "Ru", "Ru", "Ru", "Ru", "Ru", "Ru", "Ru", "Ru", "Ru", "Ru", "Ru", "Ru", "Ru", "Ru", "Ru", "Ru", "Ru", "Ru", "Ru", "Ru", "Ru", "Ru", "Ru", "Ru", "Ru", "Ru", "Ru", "Ru", "Ru", "Ru", "Ru", "Ru", "Ru", "Ru", "Ru", "Ru", "Ru", "Ru", "Ru", "Ru", "Ru", "Ru", "Ru", "Ru", "Ru", "Ru", "Ru", "Ru", "Ru", "Ru", "Ru", "Ru", "Ru", "Ru", "Ru"], "positions_A": [[-15.422, 6.318, 17.074], [-15.179, 9.114, 18.367], [-15.877, 8.509, 20.795], [-14.182, 7.399, 22.685], [-16.249, 6.219, 23.783], [-11.533, 5.047, 15.918], [-11.75, 6.891, 18.43], [-11.978, 8.746, 20.373], [-10.188, 7.651, 22.109], [-11.913, 6.538, 23.816], [-13.368, 8.847, 16.177], [-13.653, 11.57, 18.329], [-13.897, 12.134, 20.973], [-12.204, 11.108, 22.759], [-14.074, 9.753, 23.98], [-8.276, 4.255, 17.006], [-8.006, 6.496, 18.478], [-8.139, 8.779, 19.92], [-5.965, 7.774, 21.719], [-7.949, 6.671, 23.18], [-9.736, 8.122, 16.327], [-10.653, 10.294, 18.456], [-9.927, 12.434, 20.115], [-7.933, 11.342, 21.927], [-9.878, 10.045, 23.289], [-5.022, 4.515, 16.165], [-3.555, 7.556, 17.478], [-4.216, 8.891, 19.787], [-1.729, 7.284, 21.903], [-4.023, 6.457, 22.994], [-6.255, 7.817, 16.726], [-6.26, 10.074, 18.524], [-6.082, 12.337, 19.932], [-3.771, 11.109, 21.717], [-5.912, 10.059, 23.031], [0.625, 5.971, 16.819], [0.586, 8.484, 17.914], [0.329, 8.523, 20.471], [2.131, 7.394, 22.431], [0.003, 6.186, 23.546], [-1.653, 9.507, 17.029], [-2.017, 12.213, 17.112], [-1.808, 12.132, 20.115], [0.057, 10.892, 22.098], [-2.048, 9.678, 23.124], [-0.003, -0.0, 14.588], [-1.637, 2.228, 14.625], [-4.943, -0.316, 14.848], [-3.196, 4.482, 14.61], [-6.527, 1.902, 14.58], [-9.873, -0.639, 14.583], [-8.22, 4.164, 14.633], [-11.513, 1.563, 14.638], [-14.935, -0.999, 14.664], [-13.215, 3.787, 14.626], [-16.53, 1.296, 14.663], [-0.794, 4.575, 13.862], [-2.478, -0.125, 13.893], [-5.766, 4.287, 13.868], [-4.076, 2.026, 13.882], [-7.389, -0.486, 13.86], [-10.67, 3.941, 13.862], [-9.021, 1.751, 13.91], [-12.416, -0.787, 13.866], [-15.675, 3.662, 13.873], [-14.039, 1.399, 13.878], [-17.319, -1.096, 13.876], [-17.301, 2.378, 12.341], [-0.824, 1.11, 12.341], [-4.119, 5.549, 12.341], [-2.472, 3.33, 12.341], [-5.767, 0.793, 12.341], [-9.063, 5.232, 12.341], [-7.415, 3.012, 12.341], [-10.71, 0.476, 12.341], [-14.006, -2.061, 12.341], [-12.358, 2.695, 12.341], [-15.654, 0.159, 12.341], [-18.125, 0.0, 11.583], [-1.648, 5.708, 11.583], [-4.943, 3.171, 11.583], [-3.296, 0.951, 11.583], [-6.591, 5.391, 11.583], [-9.886, 2.854, 11.583], [-8.239, 0.634, 11.583], [-11.534, -1.903, 11.583], [-14.83, 2.537, 11.583], [-13.182, 0.317, 11.583], [-16.478, -2.22, 11.583], [-16.478, 1.268, 9.981], [-18.125, 3.488, 9.981], [-3.296, 4.44, 9.981], [-1.648, 2.22, 9.981], [-4.943, -0.317, 9.981], [-8.239, 4.122, 9.981], [-6.591, 1.903, 9.981], [-9.886, -0.634, 9.981], [-13.182, 3.805, 9.981], [-11.534, 1.586, 9.981], [-14.83, -0.951, 9.981], [-17.301, -1.11, 9.209], [-0.824, 4.598, 9.209], [-4.119, 2.061, 9.209], [-2.472, -0.159, 9.209], [-5.767, 4.281, 9.209], [-9.063, 1.744, 9.209], [-7.415, -0.476, 9.209], [-10.71, 3.964, 9.209], [-14.006, 1.427, 9.209], [-12.358, -0.793, 9.209], [-15.654, 3.647, 9.209], [-15.654, 0.159, 7.673], [-17.301, 2.378, 7.673], [-2.472, 3.33, 7.673], [-0.824, 1.11, 7.673], [-4.119, 5.549, 7.673], [-7.415, 3.012, 7.673], [-5.767, 0.793, 7.673], [-9.063, 5.232, 7.673], [-12.358, 2.695, 7.673], [-10.71, 0.476, 7.673], [-14.006, -2.061, 7.673], [-16.478, -2.22, 7.0], [-18.125, 0.0, 7.0], [-3.296, 0.951, 7.0], [-1.648, 5.708, 7.0], [-4.943, 3.171, 7.0], [-8.239, 0.634, 7.0], [-6.591, 5.391, 7.0], [-9.886, 2.854, 7.0], [-13.182, 0.317, 7.0], [-11.534, -1.903, 7.0], [-14.83, 2.537, 7.0]]}, "structure_after_dft": {"cell_A": [[0.0, 6.976, 0.0], [-18.125, -3.488, 0.0], [0.0, 0.0, 30.98]], "symbols": ["Se", "In", "Se", "In", "Se", "Se", "In", "Se", "In", "Se", "Se", "In", "Se", "In", "Se", "Se", "In", "Se", "In", "Se", "Se", "In", "Se", "In", "Se", "Se", "In", "Se", "In", "Se", "Se", "In", "Se", "In", "Se", "Se", "In", "Se", "In", "Se", "Se", "In", "Se", "In", "Se", "Ru", "Ru", "Ru", "Ru", "Ru", "Ru", "Ru", "Ru", "Ru", "Ru", "Ru", "Ru", "Ru", "Ru", "Ru", "Ru", "Ru", "Ru", "Ru", "Ru", "Ru", "Ru", "Ru", "Ru", "Ru", "Ru", "Ru", "Ru", "Ru", "Ru", "Ru", "Ru", "Ru", "Ru", "Ru", "Ru", "Ru", "Ru", "Ru", "Ru", "Ru", "Ru", "Ru", "Ru", "Ru", "Ru", "Ru", "Ru", "Ru", "Ru", "Ru", "Ru", "Ru", "Ru", "Ru", "Ru", "Ru", "Ru", "Ru", "Ru", "Ru", "Ru", "Ru", "Ru", "Ru", "Ru", "Ru", "Ru", "Ru", "Ru", "Ru", "Ru", "Ru", "Ru", "Ru", "Ru", "Ru", "Ru", "Ru", "Ru", "Ru", "Ru", "Ru", "Ru", "Ru", "Ru", "Ru", "Ru"], "positions_A": [[-14.619, 4.879, 16.781], [-15.266, 6.752, 18.905], [-15.757, 8.62, 20.833], [-13.947, 7.663, 22.832], [-16.098, 6.356, 23.828], [-11.482, 5.035, 16.023], [-12.125, 6.823, 18.93], [-11.95, 8.633, 21.162], [-10.065, 7.759, 22.833], [-11.912, 6.501, 24.248], [-13.396, 8.603, 16.169], [-13.751, 9.957, 19.108], [-13.611, 12.115, 20.985], [-12.078, 11.118, 22.986], [-14.171, 9.987, 24.13], [-8.472, 4.191, 17.004], [-8.424, 6.444, 18.578], [-8.301, 8.739, 19.937], [-5.877, 7.853, 21.467], [-7.666, 6.76, 23.226], [-9.729, 8.164, 16.253], [-10.627, 10.037, 18.682], [-9.961, 12.194, 20.413], [-7.979, 11.391, 22.041], [-9.71, 10.216, 23.784], [-4.942, 3.327, 16.015], [-3.661, 7.068, 17.151], [-4.459, 8.828, 19.273], [-1.49, 7.561, 21.051], [-3.7, 6.674, 22.438], [-6.745, 7.077, 16.227], [-6.549, 10.111, 18.463], [-6.127, 12.43, 19.648], [-3.887, 11.418, 21.025], [-5.717, 10.208, 22.683], [1.287, 4.81, 17.173], [0.982, 7.526, 17.134], [0.889, 8.389, 19.775], [2.256, 7.635, 22.291], [-0.111, 6.679, 23.178], [-1.489, 8.796, 17.088], [-1.335, 11.564, 16.617], [-2.241, 12.645, 19.059], [0.374, 11.227, 22.35], [-1.894, 9.995, 22.139], [-0.025, -0.01, 14.624], [-1.59, 2.207, 14.691], [-4.862, -0.306, 14.762], [-3.246, 4.484, 14.67], [-6.54, 1.926, 14.645], [-9.918, -0.624, 14.628], [-8.236, 4.133, 14.655], [-11.538, 1.553, 14.65], [-14.871, -0.975, 14.65], [-13.278, 3.76, 14.808], [-16.528, 1.266, 14.703], [-0.793, 4.571, 13.856], [-2.461, -0.134, 13.886], [-5.769, 4.316, 13.899], [-4.057, 2.046, 13.918], [-7.398, -0.479, 13.93], [-10.72, 3.956, 13.913], [-9.052, 1.763, 13.918], [-12.377, -0.838, 13.908], [-15.677, 3.618, 13.899], [-14.045, 1.414, 13.876], [-17.294, -1.111, 13.901], [-17.301, 2.378, 12.368], [-0.824, 1.11, 12.368], [-4.119, 5.549, 12.368], [-2.472, 3.33, 12.368], [-5.767, 0.793, 12.368], [-9.063, 5.232, 12.368], [-7.415, 3.012, 12.368], [-10.71, 0.476, 12.368], [-14.006, -2.061, 12.368], [-12.358, 2.695, 12.368], [-15.654, 0.159, 12.368], [-18.125, 0.0, 11.617], [-1.648, 5.708, 11.617], [-4.943, 3.171, 11.617], [-3.296, 0.951, 11.617], [-6.591, 5.391, 11.617], [-9.886, 2.854, 11.617], [-8.239, 0.634, 11.617], [-11.534, -1.903, 11.617], [-14.83, 2.537, 11.617], [-13.182, 0.317, 11.617], [-16.478, -2.22, 11.617], [-16.478, 1.268, 10.019], [-18.125, 3.488, 10.019], [-3.296, 4.44, 10.019], [-1.648, 2.22, 10.019], [-4.943, -0.317, 10.019], [-8.239, 4.122, 10.019], [-6.591, 1.903, 10.019], [-9.886, -0.634, 10.019], [-13.182, 3.805, 10.019], [-11.534, 1.586, 10.019], [-14.83, -0.951, 10.019], [-17.301, -1.11, 9.246], [-0.824, 4.598, 9.246], [-4.119, 2.061, 9.246], [-2.472, -0.159, 9.246], [-5.767, 4.281, 9.246], [-9.063, 1.744, 9.246], [-7.415, -0.476, 9.246], [-10.71, 3.964, 9.246], [-14.006, 1.427, 9.246], [-12.358, -0.793, 9.246], [-15.654, 3.647, 9.246], [-15.654, 0.159, 7.709], [-17.301, 2.378, 7.709], [-2.472, 3.33, 7.709], [-0.824, 1.11, 7.709], [-4.119, 5.549, 7.709], [-7.415, 3.012, 7.709], [-5.767, 0.793, 7.709], [-9.063, 5.232, 7.709], [-12.358, 2.695, 7.709], [-10.71, 0.476, 7.709], [-14.006, -2.061, 7.709], [-16.478, -2.22, 7.013], [-18.125, 0.0, 7.013], [-3.296, 0.951, 7.013], [-1.648, 5.708, 7.013], [-4.943, 3.171, 7.013], [-8.239, 0.634, 7.013], [-6.591, 5.391, 7.013], [-9.886, 2.854, 7.013], [-13.182, 0.317, 7.013], [-11.534, -1.903, 7.013], [-14.83, 2.537, 7.013]]}}, {"contact_thickness": "10 planes", "contact_strains": [0.0268, -0.0236], "area_A2": 126.45, "weight": 0.5, "values": {"electron_barrier_eV": 0.362, "hole_barrier_eV": 1.176, "work_function_of_slab_underside_eV": 4.847, "vacuum_level_change_on_adding_sheet_eV": 0.485, "rigid_work_of_separation_J_per_m2": 4.135, "spacing_between_outer_planes_A": 1.758}, "largest_force_eV_per_A": 0.02, "structure_from_learned_potential": {"cell_A": [[0.0, 6.976, 0.0], [-18.125, -3.488, 0.0], [0.0, 0.0, 33.479]], "symbols": ["Se", "In", "Se", "In", "Se", "Se", "In", "Se", "In", "Se", "Se", "In", "Se", "In", "Se", "Se", "In", "Se", "In", "Se", "Se", "In", "Se", "In", "Se", "Se", "In", "Se", "In", "Se", "Se", "In", "Se", "In", "Se", "Se", "In", "Se", "In", "Se", "Se", "In", "Se", "In", "Se", "Ru", "Ru", "Ru", "Ru", "Ru", "Ru", "Ru", "Ru", "Ru", "Ru", "Ru", "Ru", "Ru", "Ru", "Ru", "Ru", "Ru", "Ru", "Ru", "Ru", "Ru", "Ru", "Ru", "Ru", "Ru", "Ru", "Ru", "Ru", "Ru", "Ru", "Ru", "Ru", "Ru", "Ru", "Ru", "Ru", "Ru", "Ru", "Ru", "Ru", "Ru", "Ru", "Ru", "Ru", "Ru", "Ru", "Ru", "Ru", "Ru", "Ru", "Ru", "Ru", "Ru", "Ru", "Ru", "Ru", "Ru", "Ru", "Ru", "Ru", "Ru", "Ru", "Ru", "Ru", "Ru", "Ru", "Ru", "Ru", "Ru", "Ru", "Ru", "Ru", "Ru", "Ru", "Ru", "Ru", "Ru", "Ru", "Ru", "Ru", "Ru", "Ru", "Ru", "Ru", "Ru", "Ru", "Ru", "Ru", "Ru", "Ru", "Ru", "Ru", "Ru", "Ru", "Ru", "Ru", "Ru", "Ru", "Ru", "Ru", "Ru", "Ru", "Ru", "Ru", "Ru", "Ru", "Ru", "Ru", "Ru", "Ru"], "positions_A": [[-34.671, 3.185, 18.745], [-34.372, 6.592, 19.052], [-34.759, 5.935, 21.624], [-32.457, 3.943, 24.692], [-34.754, 2.974, 25.32], [-29.712, 3.038, 18.578], [-31.323, 5.411, 19.128], [-30.045, 6.447, 21.409], [-28.19, 4.099, 25.237], [-30.533, 3.072, 26.243], [-32.17, 8.183, 19.132], [-33.056, 11.1, 20.901], [-32.241, 9.334, 22.558], [-30.23, 7.779, 24.852], [-32.5, 6.538, 25.099], [-26.318, 3.986, 18.304], [-28.278, 4.432, 21.221], [-26.615, 5.391, 23.161], [-24.223, 4.18, 25.018], [-26.215, 2.979, 26.479], [-28.148, 6.64, 18.404], [-28.24, 8.412, 20.723], [-28.508, 9.081, 23.367], [-26.34, 7.701, 24.966], [-28.437, 6.515, 26.268], [-23.493, 3.393, 19.599], [-24.592, 5.662, 21.206], [-22.616, 5.402, 22.951], [-20.476, 4.147, 24.163], [-22.092, 2.936, 25.945], [-24.518, 7.255, 18.488], [-25.388, 8.699, 20.746], [-24.579, 8.932, 23.247], [-22.468, 7.614, 24.587], [-24.332, 6.508, 26.257], [-19.094, 2.831, 19.168], [-18.938, 5.514, 19.583], [-18.498, 5.617, 22.126], [-16.314, 4.393, 23.607], [-18.203, 3.023, 25.005], [-21.627, 6.037, 18.561], [-21.415, 8.771, 19.828], [-20.8, 8.872, 22.426], [-18.678, 7.703, 23.823], [-20.262, 6.457, 25.538], [-0.03, -0.002, 17.009], [-1.622, 2.276, 17.012], [-4.921, -0.303, 17.064], [-3.227, 4.467, 17.042], [-6.612, 1.89, 16.948], [-9.867, -0.631, 16.924], [-8.273, 4.099, 16.953], [-11.552, 1.588, 17.07], [-14.825, -1.0, 17.126], [-13.255, 3.782, 16.98], [-16.442, 1.315, 16.969], [-0.821, 4.595, 16.201], [-2.504, -0.145, 16.222], [-5.735, 4.32, 16.214], [-4.118, 2.048, 16.227], [-7.367, -0.513, 16.2], [-10.76, 3.978, 16.193], [-9.074, 1.736, 16.183], [-12.398, -0.782, 16.244], [-15.685, 3.673, 16.184], [-14.007, 1.418, 16.214], [-17.303, -1.118, 16.23], [-17.301, 2.378, 14.682], [-0.824, 1.11, 14.682], [-4.119, 5.549, 14.682], [-2.472, 3.33, 14.682], [-5.767, 0.793, 14.682], [-9.063, 5.232, 14.682], [-7.415, 3.012, 14.682], [-10.71, 0.476, 14.682], [-14.006, -2.061, 14.682], [-12.358, 2.695, 14.682], [-15.654, 0.159, 14.682], [-18.125, 0.0, 13.922], [-1.648, 5.708, 13.922], [-4.943, 3.171, 13.922], [-3.296, 0.951, 13.922], [-6.591, 5.391, 13.922], [-9.886, 2.854, 13.922], [-8.239, 0.634, 13.922], [-11.534, -1.903, 13.922], [-14.83, 2.537, 13.922], [-13.182, 0.317, 13.922], [-16.478, -2.22, 13.922], [-16.478, 1.268, 12.341], [-18.125, 3.488, 12.341], [-3.296, 4.44, 12.341], [-1.648, 2.22, 12.341], [-4.943, -0.317, 12.341], [-8.239, 4.122, 12.341], [-6.591, 1.903, 12.341], [-9.886, -0.634, 12.341], [-13.182, 3.805, 12.341], [-11.534, 1.586, 12.341], [-14.83, -0.951, 12.341], [-17.301, -1.11, 11.57], [-0.824, 4.598, 11.57], [-4.119, 2.061, 11.57], [-2.472, -0.159, 11.57], [-5.767, 4.281, 11.57], [-9.063, 1.744, 11.57], [-7.415, -0.476, 11.57], [-10.71, 3.964, 11.57], [-14.006, 1.427, 11.57], [-12.358, -0.793, 11.57], [-15.654, 3.647, 11.57], [-15.654, 0.159, 9.983], [-17.301, 2.378, 9.983], [-2.472, 3.33, 9.983], [-0.824, 1.11, 9.983], [-4.119, 5.549, 9.983], [-7.415, 3.012, 9.983], [-5.767, 0.793, 9.983], [-9.063, 5.232, 9.983], [-12.358, 2.695, 9.983], [-10.71, 0.476, 9.983], [-14.006, -2.061, 9.983], [-16.478, -2.22, 9.21], [-18.125, 0.0, 9.21], [-3.296, 0.951, 9.21], [-1.648, 5.708, 9.21], [-4.943, 3.171, 9.21], [-8.239, 0.634, 9.21], [-6.591, 5.391, 9.21], [-9.886, 2.854, 9.21], [-13.182, 0.317, 9.21], [-11.534, -1.903, 9.21], [-14.83, 2.537, 9.21], [-14.83, -0.951, 7.676], [-16.478, 1.268, 7.676], [-1.648, 2.22, 7.676], [-18.125, 3.488, 7.676], [-3.296, 4.44, 7.676], [-6.591, 1.903, 7.676], [-4.943, -0.317, 7.676], [-8.239, 4.122, 7.676], [-11.534, 1.586, 7.676], [-9.886, -0.634, 7.676], [-13.182, 3.805, 7.676], [-15.654, 3.647, 7.0], [-17.301, -1.11, 7.0], [-2.472, -0.159, 7.0], [-0.824, 4.598, 7.0], [-4.119, 2.061, 7.0], [-7.415, -0.476, 7.0], [-5.767, 4.281, 7.0], [-9.063, 1.744, 7.0], [-12.358, -0.793, 7.0], [-10.71, 3.964, 7.0], [-14.006, 1.427, 7.0]]}, "structure_after_dft": {"cell_A": [[0.0, 6.976, 0.0], [-18.125, -3.488, 0.0], [0.0, 0.0, 33.479]], "symbols": ["Se", "In", "Se", "In", "Se", "Se", "In", "Se", "In", "Se", "Se", "In", "Se", "In", "Se", "Se", "In", "Se", "In", "Se", "Se", "In", "Se", "In", "Se", "Se", "In", "Se", "In", "Se", "Se", "In", "Se", "In", "Se", "Se", "In", "Se", "In", "Se", "Se", "In", "Se", "In", "Se", "Ru", "Ru", "Ru", "Ru", "Ru", "Ru", "Ru", "Ru", "Ru", "Ru", "Ru", "Ru", "Ru", "Ru", "Ru", "Ru", "Ru", "Ru", "Ru", "Ru", "Ru", "Ru", "Ru", "Ru", "Ru", "Ru", "Ru", "Ru", "Ru", "Ru", "Ru", "Ru", "Ru", "Ru", "Ru", "Ru", "Ru", "Ru", "Ru", "Ru", "Ru", "Ru", "Ru", "Ru", "Ru", "Ru", "Ru", "Ru", "Ru", "Ru", "Ru", "Ru", "Ru", "Ru", "Ru", "Ru", "Ru", "Ru", "Ru", "Ru", "Ru", "Ru", "Ru", "Ru", "Ru", "Ru", "Ru", "Ru", "Ru", "Ru", "Ru", "Ru", "Ru", "Ru", "Ru", "Ru", "Ru", "Ru", "Ru", "Ru", "Ru", "Ru", "Ru", "Ru", "Ru", "Ru", "Ru", "Ru", "Ru", "Ru", "Ru", "Ru", "Ru", "Ru", "Ru", "Ru", "Ru", "Ru", "Ru", "Ru", "Ru", "Ru", "Ru", "Ru", "Ru", "Ru", "Ru", "Ru", "Ru", "Ru"], "positions_A": [[-34.97, 3.207, 18.718], [-34.589, 6.571, 19.065], [-34.689, 5.634, 21.572], [-32.162, 3.4, 24.944], [-34.274, 2.206, 25.897], [-29.794, 3.035, 18.521], [-31.459, 5.374, 19.022], [-30.251, 6.317, 21.326], [-27.879, 3.452, 25.298], [-30.223, 2.538, 26.474], [-32.418, 8.174, 19.072], [-32.899, 10.726, 20.764], [-32.129, 9.078, 22.662], [-29.939, 7.141, 25.329], [-32.258, 5.994, 25.121], [-26.312, 3.978, 18.34], [-28.779, 4.158, 21.512], [-26.654, 4.696, 23.08], [-24.014, 3.375, 24.683], [-25.845, 2.259, 26.391], [-28.226, 6.708, 18.392], [-28.475, 8.312, 20.859], [-28.287, 8.247, 23.605], [-26.171, 7.031, 24.855], [-28.072, 5.81, 26.525], [-23.443, 3.405, 19.53], [-24.553, 5.632, 21.187], [-22.378, 4.861, 22.749], [-20.216, 3.532, 23.894], [-21.824, 2.176, 25.606], [-24.546, 7.282, 18.539], [-25.59, 8.909, 20.654], [-24.382, 8.22, 22.975], [-22.282, 6.773, 24.602], [-24.203, 5.677, 26.039], [-19.048, 4.299, 19.122], [-18.604, 7.367, 20.775], [-18.148, 5.355, 22.493], [-16.062, 3.966, 23.738], [-18.01, 2.435, 24.988], [-21.652, 6.158, 18.533], [-20.969, 9.377, 19.222], [-20.664, 8.607, 21.788], [-18.184, 6.848, 24.684], [-20.173, 5.59, 25.752], [-0.045, -0.026, 16.936], [-1.622, 2.167, 17.076], [-4.918, -0.302, 17.07], [-3.221, 4.473, 16.989], [-6.612, 1.927, 16.969], [-9.862, -0.591, 16.927], [-8.279, 4.095, 16.964], [-11.51, 1.596, 17.022], [-14.81, -0.95, 17.004], [-13.242, 3.804, 16.989], [-16.467, 1.321, 16.987], [-0.834, 4.593, 16.196], [-2.52, -0.133, 16.17], [-5.767, 4.328, 16.212], [-4.119, 2.044, 16.234], [-7.383, -0.482, 16.198], [-10.751, 3.987, 16.171], [-9.051, 1.739, 16.161], [-12.356, -0.79, 16.206], [-15.676, 3.666, 16.169], [-14.02, 1.425, 16.199], [-17.303, -1.096, 16.274], [-17.301, 2.378, 14.675], [-0.824, 1.11, 14.675], [-4.119, 5.549, 14.675], [-2.472, 3.33, 14.675], [-5.767, 0.793, 14.675], [-9.063, 5.232, 14.675], [-7.415, 3.012, 14.675], [-10.71, 0.476, 14.675], [-14.006, -2.061, 14.675], [-12.358, 2.695, 14.675], [-15.654, 0.159, 14.675], [-18.125, 0.0, 13.917], [-1.648, 5.708, 13.917], [-4.943, 3.171, 13.917], [-3.296, 0.951, 13.917], [-6.591, 5.391, 13.917], [-9.886, 2.854, 13.917], [-8.239, 0.634, 13.917], [-11.534, -1.903, 13.917], [-14.83, 2.537, 13.917], [-13.182, 0.317, 13.917], [-16.478, -2.22, 13.917], [-16.478, 1.268, 12.338], [-18.125, 3.488, 12.338], [-3.296, 4.44, 12.338], [-1.648, 2.22, 12.338], [-4.943, -0.317, 12.338], [-8.239, 4.122, 12.338], [-6.591, 1.903, 12.338], [-9.886, -0.634, 12.338], [-13.182, 3.805, 12.338], [-11.534, 1.586, 12.338], [-14.83, -0.951, 12.338], [-17.301, -1.11, 11.569], [-0.824, 4.598, 11.569], [-4.119, 2.061, 11.569], [-2.472, -0.159, 11.569], [-5.767, 4.281, 11.569], [-9.063, 1.744, 11.569], [-7.415, -0.476, 11.569], [-10.71, 3.964, 11.569], [-14.006, 1.427, 11.569], [-12.358, -0.793, 11.569], [-15.654, 3.647, 11.569], [-15.654, 0.159, 9.987], [-17.301, 2.378, 9.987], [-2.472, 3.33, 9.987], [-0.824, 1.11, 9.987], [-4.119, 5.549, 9.987], [-7.415, 3.012, 9.987], [-5.767, 0.793, 9.987], [-9.063, 5.232, 9.987], [-12.358, 2.695, 9.987], [-10.71, 0.476, 9.987], [-14.006, -2.061, 9.987], [-16.478, -2.22, 9.22], [-18.125, 0.0, 9.22], [-3.296, 0.951, 9.22], [-1.648, 5.708, 9.22], [-4.943, 3.171, 9.22], [-8.239, 0.634, 9.22], [-6.591, 5.391, 9.22], [-9.886, 2.854, 9.22], [-13.182, 0.317, 9.22], [-11.534, -1.903, 9.22], [-14.83, 2.537, 9.22], [-14.83, -0.951, 7.683], [-16.478, 1.268, 7.683], [-1.648, 2.22, 7.683], [-18.125, 3.488, 7.683], [-3.296, 4.44, 7.683], [-6.591, 1.903, 7.683], [-4.943, -0.317, 7.683], [-8.239, 4.122, 7.683], [-11.534, 1.586, 7.683], [-9.886, -0.634, 7.683], [-13.182, 3.805, 7.683], [-15.654, 3.647, 6.98], [-17.301, -1.11, 6.98], [-2.472, -0.159, 6.98], [-0.824, 4.598, 6.98], [-4.119, 2.061, 6.98], [-7.415, -0.476, 6.98], [-5.767, 4.281, 6.98], [-9.063, 1.744, 6.98], [-12.358, -0.793, 6.98], [-10.71, 3.964, 6.98], [-14.006, 1.427, 6.98]]}}], "notes_on_the_results": {"notes": ["in the first cell, the atoms of the sheet's lowest plane lie from 1.33 to 2.49 Å over the contact's top plane, and the barriers are means over places that differ by up to 0.39 eV", "in the second cell, the atoms of the sheet's lowest plane lie from 1.35 to 2.54 Å over the contact's top plane, and the barriers are means over places that differ by up to 0.44 eV", "the sheet is polar, so its ionisation energy and affinity are those of the side that faces the contact; on the free sheet's far side the vacuum level differs from that side's by +1.36 eV, in r²SCAN", "a bond in the sheet has changed by over 10%, so the barriers only say where the free sheet's edges would lie"]}, "run_times": ["starting structure from the learned potential PET-MAD, 2 runs (133 to 155 atoms): 185 to 282 s each on 16 vCPUs (AMD EPYC).", "r²SCAN+rVV10 relaxation in our DFT code, 6 runs (133 to 155 atoms): 646 to 5,693 s each on 60 vCPUs (AMD EPYC, Intel Xeon).", "r²SCAN+rVV10 single point in our DFT code, 2 runs (133 to 155 atoms): 243 to 468 s each on 60 vCPUs (Intel Xeon).", "r²SCAN+rVV10 single points on the whole and its two parts in our DFT code, 2 runs (133 to 155 atoms): 268 to 1,132 s each on 60 vCPUs (AMD EPYC)."]}